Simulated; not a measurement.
{"formula": "CdZnSe2", "space_group": "P-4m2", "property": "phonon spectrum", "method": {"name": "harmonic phonons by finite displacements in r²SCAN+rVV10", "program": "The DFT code for the forces and phonopy 4.13 for the interpolation, with our own scripts for the force constants and sums", "known_error": "In our tests of r²SCAN on insulators without moments, the highest optical frequency at Γ, without any longitudinal shift, was typically 1.3% from the measured one (91 crystals) and the entropy at 298 K 1.2% (62), with nine in ten within about 6 and 4%, but one soft polar mode was 30% too low."}, "notes": ["The force constants are from frozen waves at 10 distinct wavevectors, on a superlattice that is at least 16 Å across.", "The LO–TO splitting is from Born charges and ε∞ found by perturbation theory with r²SCAN.", "The optical frequencies at Γ are without the shift of the longitudinal modes.", "The sums over the modes are given whether or not the crystal survives to each temperature, and leave out anharmonicity and thermal expansion.", "An instability between the calculated wavevectors could be missed, as could a weak one to a uniform strain.", "The Debye temperature is that of a Debye spectrum with the same mean frequency, and can lie far from the usual one, which rests on the sound waves.", "The dispersion's lines are in the reciprocal axes of the conventional cell, and run from Γ up to the wave that doubles the primitive cell. A point with * is interpolated, which is least sure for the lowest branches, and can make a real mode imaginary. At ζ = 0 the longitudinal modes have their shift for that direction.", "The remaining notes are on the crystal's structure and ground state.", "The gap in r²SCAN+rVV10 is typically 20 to 30% too narrow, by our tests."], "structure": {"cell": {"a": 4.125, "c": 5.939}, "sites": [["Cd", "1a", 0, 0, 0], ["Zn", "1c", 0.5, 0.5, 0.5], ["Se", "2g", 0, 0.5, 0.2739]], "relaxed_in": "r²SCAN+rVV10", "starting_structure": "a calculated one from the Materials Project"}, "values": {"has_imaginary_modes": false, "highest_frequency_cm-1": 232, "optical_frequencies_at_gamma_cm-1": [52, 52, 166, 179, 179, 188, 196, 203, 203], "highest_longitudinal_frequency_at_gamma_cm-1": 232, "frequencies_at_zone_boundary_cm-1": {"R": [36, 39, 44, 47, 140, 156, 180, 192, 194, 200, 201, 205], "Z": [39, 39, 54, 54, 96, 109, 180, 180, 201, 201, 214, 226], "X": [42, 52, 68, 70, 124, 133, 179, 189, 199, 200, 210, 212], "M": [42, 52, 52, 67, 170, 170, 185, 187, 194, 201, 202, 202], "A": [57, 72, 72, 76, 157, 157, 172, 176, 202, 202, 203, 214]}, "dispersion_cm-1": {"(ζ, 0, 0)": {"ζ = 0": [0, 0, 0, 52, 52, 166, 179, 188, 192, 196, 203, 231], "ζ = 1/8*": [14, 24, 40, 52, 61, 163, 179, 183, 195, 199, 203, 230], "ζ = 1/4*": [27, 46, 53, 64, 83, 155, 180, 182, 195, 201, 206, 224], "ζ = 3/8*": [37, 53, 62, 70, 108, 144, 179, 186, 198, 200, 210, 216], "ζ = 1/2": [42, 52, 68, 70, 124, 133, 179, 189, 199, 200, 210, 212]}, "(ζ, ζ, 0)": {"ζ = 0": [0, 0, 0, 52, 52, 166, 179, 188, 192, 196, 203, 231], "ζ = 1/8*": [26, 28, 51, 60, 64, 160, 180, 183, 194, 200, 204, 229], "ζ = 1/4": [45, 48, 62, 79, 103, 153, 175, 189, 192, 204, 205, 223], "ζ = 3/8*": [47, 52, 57, 73, 143, 162, 180, 192, 197, 198, 204, 212], "ζ = 1/2": [42, 52, 52, 67, 170, 170, 185, 187, 194, 201, 202, 202]}, "(0, 0, ζ)": {"ζ = 0": [0, 0, 0, 52, 52, 171, 179, 179, 188, 203, 203, 232], "ζ = 1/8*": [12, 12, 27, 53, 53, 161, 179, 179, 196, 203, 203, 231], "ζ = 1/4*": [24, 24, 53, 55, 55, 144, 180, 180, 202, 202, 205, 229], "ζ = 3/8*": [35, 35, 55, 55, 78, 125, 180, 180, 201, 201, 212, 227], "ζ = 1/2": [39, 39, 54, 54, 96, 109, 180, 180, 201, 201, 214, 226]}}, "density_of_states": {"bin_width_cm-1": 20, "percent_of_modes": [0, 4, 18, 11, 1, 2, 5, 7, 5, 21, 22, 2]}, "mean_frequency_cm-1": 139, "mean_frequency_by_element_cm-1": {"Cd": 103, "Zn": 141, "Se": 155}, "debye_temperature_of_the_mean_frequency_K": 266, "widest_gap_cm-1": 0, "zero_point_energy_meV_per_atom": 25.8, "vibrational_free_energy_meV_per_atom": {"50 K": 25, "100 K": 19, "200 K": -6, "298 K": -42, "600 K": -195, "1000 K": -458}, "vibrational_entropy_J_per_K_mol_atoms": {"50 K": 6.6, "100 K": 16.0, "200 K": 30.2, "298 K": 39.5, "600 K": 56.6, "1000 K": 69.2}, "isochoric_heat_capacity_J_per_K_mol_atoms": {"50 K": 9.7, "100 K": 17.6, "200 K": 22.6, "298 K": 23.8, "600 K": 24.7, "1000 K": 24.8}, "isochoric_specific_heat_at_298_K_J_per_g_K": 0.284, "mean_on_site_force_constant_N_per_m": {"Cd": 97, "Zn": 93, "Se": 130}, "rms_displacement_along_one_axis_at_298_K_Å": {"Cd": 0.135, "Zn": 0.127, "Se": 0.114}, "rms_displacement_along_one_axis_at_0_K_Å": {"Cd": 0.046, "Zn": 0.05, "Se": 0.044}, "rms_displacement_by_axis_at_298_K_Å": {"Cd": {"c": 0.131, "perpendicular to c": 0.137}, "Zn": {"c": 0.128, "perpendicular to c": 0.126}, "Se": {"c": 0.114, "perpendicular to c": 0.114}}}, "ground_state": {"method": "r²SCAN+rVV10", "program": "dft", "energy_above_hull_meV_per_atom": 14, "magnetic_order": "none"}, "notes_on_the_results": {"notes": ["The zone's boundary is listed only where a wave doubles the cell. The softest mode there has 68% of its kinetic energy on Cd and 32% on Se, and moves the atoms mostly perpendicular to c. Cd moves furthest.", "The spectrum has no gap wider than 6 cm⁻¹.", "The remaining notes are on the crystal's structure and ground state.", "Another structure of this formula, one built by analogy in space group I-42d, lies 10 meV per atom below the crystal."]}, "run_times": {"this_property": ["r²SCAN+rVV10 single point, 23 runs: from 12 s (4 atoms, 256 k-points) to 38 s (8 atoms, 128 k-points) on 4 vCPUs (AMD EPYC), summing to 10 min.", "r²SCAN+rVV10 single point, 21 runs (16 atoms, 64 k-points): 13 to 22 s each on 16 vCPUs (AMD EPYC), summing to 6.1 min.", "r²SCAN DFPT permittivity and Born charges with their ground state (4 atoms, 216 k-points, 1,000-point k-mesh for the density and further k-points of its own for the field's response): 58 s on 4 vCPUs (AMD EPYC).", "phonopy, phonon spectrum and thermal properties from given force constants (4 atoms): 2 s on 4 vCPUs (Intel Xeon).", "phonopy, phonon density of states from given force constants (4 atoms): 2 s on 4 vCPUs (AMD EPYC).", "phonopy, phonon dispersion from given force constants (4 atoms): 1 s on 4 vCPUs (AMD EPYC).", "Together these used 2.4 vCPU-hours."]}}